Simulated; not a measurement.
{"title": "Selective deposition: Hf(OtBu)₄ [tetrakis(tert-butoxo)hafnium] on a layer of the inhibitor hexyne [3-hexyne] on bare W(110)", "layer": {"each_molecule_binds_by": "hexyne → C₆H₉* + ½ H₂", "molecules_in_the_full_cell": 5, "molecules_per_nm2": 3.4, "note": "The layer is taken as given here, whether or not it would form and last at a process's temperature."}, "notation": "A star marks what is bound to the surface, and an inhibitor's group is written as its formula in square brackets.", "series": [{"series": "Selective deposition: Hf(OtBu)₄ [tetrakis(tert-butoxo)hafnium] on a layer of hexyne [3-hexyne] on each surface", "what_changes": "the surface"}, {"series": "Selective deposition: each precursor on a layer of hexyne [3-hexyne] on bare W(110)", "what_changes": "the precursor"}, {"series": "Selective deposition: Hf(OtBu)₄ [tetrakis(tert-butoxo)hafnium] on a layer of each inhibitor on bare W(110)", "what_changes": "the inhibitor"}], "method": {"slab": "The slab was cut from the bulk crystal, with 4 atomic layers. The lowest 2 are held at the bulk's places. Its pattern was then repeated in a wider cell. Learned potentials proposed the layer's packing. For this record DFT relaxed all but the 42 held atoms of the slab's 159 (W₈₄C₃₀H₄₅), in a periodic cell of 12.94 by 12.94 Å at 118° (1.48 nm²) that is 32.5 Å high. Those atoms and that height are the full layer's.", "dft": "Plane-wave PAW DFT, with a cutoff of 540 eV (around which the plane waves fade out), a 2×2 mesh of k-points shifted from Γ by 0.5 and 0.5 of a step, Gaussian smearing of 0.2 eV and a dipole correction. Each gas is one molecule in a box, at the same cutoff. Structures were converged on r²SCAN+rVV10's own forces, to 0.05 eV/Å, or at worst 0.1, unless a doubt says otherwise, by our optimiser, in which a learned potential only chooses the next point. Each energy is then a single point with a search for lower electronic states, magnetic ones included. The values in optB88-vdW and rev-vdW-DF2 are such single points on r²SCAN+rVV10's structures, and not those methods' own minima or saddles.", "search": "The structures were proposed by the potential PET-MAD (PET-MAD-S 1.6, learned from r²SCAN without spin), with D3(BJ) added. For binding, the whole precursor was dropped on the layer from up to 26 starts, and the lowest were briefly annealed with the layer. A reaction's own start counts as bound too, unless the potential's way in to it has a hump that would hinder it. A lower start behind such a hump is noted, or listed as a reaction if it binds by over 1.8 eV. Each search's energies count from the lowest, in DFT, of a few forms of the layer alone, among them any lower one that it had itself made. These reactions were searched, unless a note says otherwise: the sort that is fastest on the clean face and up to two others, at the roomiest places that the layer leaves, and the likeliest of a few sorts of attack on the inhibitor. For each, the precursor was lowered into the layer from up to 26 starts, held with its bonds half made, and annealed. The lowest structures were climbed to saddles, or scanned along those bonds. Where the top was low, the precursor was also drawn back out by stages, to look for a higher point on its way in. DFT then converged the best path's top and its products, but didn't follow the path between them. A saddle has a negative curvature in DFT along the reacting bonds, and may have soft unstable motions besides. Where none was reached, the top is a structure that springs held, without the springs' energy, which can lie above or below the true saddle. Where the way in has a top too, the values are for the one whose free energy at 500 K is estimated to be higher, and each rate takes whichever is higher by its own method and temperature. A second learned potential also annealed some of the best structures, and its structure is used where DFT found that clearly lower. A lower pose or path, or another reaction altogether, may exist.", "states": "All of these are r²SCAN+rVV10's, unless a key names another method. An atom's number is its place in the cell, and a bonded neighbour is any atom within about 1.3 times the sum of the covalent radii, which at a saddle can be a mere contact. Energies count from the surface before the step, with any arriving gas far away. The dipole is the whole cell's, and is positive where its positive end is on top. The room above a site is the mean distance to the inhibitors' nearest heavy atom from points 1.5, 3 and 4.5 Å above it, each counted up to 6 Å. Positions are those of the precursor and the atoms that hold it, with the vacuum along +z.", "rates": "Rates are by transition-state theory, from each named method's energies on r²SCAN+rVV10's structures, with a value for each temperature. The spread is the range of the methods' logarithms. rev-vdW-DF2 and optB88-vdW are close kin, so their agreement shows little. Gases are ideal, with their translation, rigid rotation, symmetry number and spin. Estimated vibrations come from a rule of ours, which turns a gas's rigid motions into soft vibrations and is fitted to calculated ones, so their prefactors are only typical ones. On 919 calculated states, most of them outside that fit, it misses the free energy's thermal part by 12% on average (about 13-fold in a rate at 280 °C), and by far more with bulky ligands, so it's shifted to match a like calculated state where there is one. For a bulky precursor that is bonded or reacting on an insulator's layer, that shift instead comes from fits of ours to how tightly its structure is held, made on about 4,000 calculated states. With each face left out in turn, they miss those states' thermal part by 5% on average (about threefold in a rate at 250 °C). They're less sure in the most crowded states, and at a top that is no saddle. On a conductor's layer the same fits are used, and are less sure, since they were made on insulators. They're corrected there by half of their mean miss on the clean face, for that precursor or else for others. Every site is taken to cover 0.2 nm², to match the calculated one, to ignore its neighbours and to trap each molecule that strikes it while it's empty. Desorption follows from that by detailed balance. “At once” marks a constant over kT/h, about 10¹³ s⁻¹, where this theory fails and no spread is given. A reaction's rate is how fast an unreacted site is converted for good, if that were its only reaction. A product can fall back until its by-product leaves, or until a further step uses it up, which is assumed to take a second. Only the time that a site spends unreacted is counted, so a rate can exceed that step's. An H atom that splits off an arriving molecule on a metal is assumed not to return. The rate includes the wait for a molecule, so it can't exceed the collisions, and methods that all reach that limit may still differ on the barrier. Tunnelling, other conformers and a weakly bound molecule's free gliding are left out, so the spread isn't the whole error. These are single steps on an ideal face, and not rates of growth."}, "known_errors": ["This method's transition states missed our check against measurements: r²SCAN+rVV10 put 18 of 19, mostly of small molecules on silicon and metals, lower against the gas than experiments do, and was off by 0.38 eV on average (76% of their mean size, or 3.7 decades in a rate at 250 °C), and rev-vdW-DF2 by 0.30 eV (59%). A second check judged r²SCAN+rVV10's mean errors by pass marks that we fixed beforehand. Its measurements are mostly of small molecules, and its desorptions mostly of weakly bound ones, near 200 K. The 55 free-energy barriers to desorption from metals were 22% off, mostly too high, which passes, but is no better than guessing one value for all (rev-vdW-DF2 was 30% off, mostly too low, and misses). Without Au and Ag r²SCAN+rVV10's error is 32%, which would miss. The 31 on bare oxides and graphite were 18% off, which passes (rev-vdW-DF2 was 29% off, and misses). The 20 prefactors of desorption were 1.5 decades off, mostly too high, which only just passes, but is no better than guessing one value for all. The 16 free-energy barriers to a first reaction on metals were 26% off, mostly too low, which misses (rev-vdW-DF2 was 26% off, mostly too low, and misses). The 14 free-energy barriers to a layer's decomposition on metals were 51% off, mostly too high, which misses, and is no better than guessing one value for all (rev-vdW-DF2 was 50% off, and misses). The worst was four times too high, in a perfect layer that left its fragments no free site, and 3 more layers gave no value. The 10 chances that a precursor reacts at a collision were 4.2 decades off, too high in 8, which misses, and is no better than guessing one value for all (rev-vdW-DF2 was 4.0 decades off, too high in 8, and misses). About half of those references are our estimates from the dose that saturates a face, whereas the calculation is for its best site. The 12 chances that H₂ or CH₄ reacts at a collision with a metal were 1.6 decades off, too high in 12, which passes (rev-vdW-DF2 was 1.0 decades off, too high in 10, and passes). The 43 full layers' densities were 27% off, which misses. On metals the outcome was right for 42 of 43 molecules that react on heating, and 18 of 27 that leave whole, which misses. Another 5 of its slowest cases hadn't ended. No rate was checked for a precursor of Mo, Ru or Hf, on a native oxide, or for any precursor on a layer.", "The layer is one packing in a small periodic cell, on an ideal slab, and a missing molecule repeats in every cell. A real layer has a range of gaps, and boundaries and dirt, and can spread aside to make room. A co-reactant can also change it, as by hydrolysing a silane's remaining ligands. So these numbers don't say whether a real film grows. No barrier in a layer has been checked against a measurement.", "Forty cases on layers were searched again, from another seed and with twice the effort. In r²SCAN+rVV10, 76 bound states moved by 0.06 eV on average (5% of the binding), and three were lower by 0.2 to 0.9 eV. 126 reactions' tops moved by 0.15 eV (13% of their mean distance from the gas's level): 12 were lower by 0.2 to 1.3 eV, and 14 higher by 0.2 to 1.0. So the fastest rate at 250 °C moved over a hundredfold on 17 of 75 faces. Both searches share their potentials and their rules for sites, and can miss the same path.", "Outside the rates, energies are electronic ones, extrapolated to no smearing, with no zero-point, thermal or entropy terms and no spin–orbit coupling. They hold for this slab and coverage, and the slab's size wasn't varied for this case.", "These are calculated steps on ideal slabs, and no forecast of whether or where a film grows, even where the methods agree. A rule that we built on such steps called 22 of 50 published cases of selective deposition rightly (44%), where always saying “no selectivity” gets 25."], "on_the_full_layer": {"the_layer_alone": {"room_above_the_roomiest_site_Å": 2.6, "work_function_eV": 3.53, "dipole_e_Å": 1.24}, "binding": {"value": {"quantity": "adsorption energy of the whole precursor, which is negative where it binds", "eV": {"r²SCAN+rVV10": -0.86, "optB88-vdW": -1.13, "rev-vdW-DF2": -0.72}, "agreement": "The slab's 3 methods with dispersion agree on the sign, and span 0.41 eV, or 48% of r²SCAN+rVV10's value."}, "held_by": "no bond or hydrogen bond, going by distances", "shortest_distances_Å": {"its H to an inhibitor's H": 2.08}, "height_of_its_Hf_above_the_undisturbed_layer's_highest_heavy_atom_Å": 3.8, "bader_charge_of_the_bound_molecule_e": 0.01}, "reactions": [{"sort": "scission of one of its C–H bonds", "equation": "Hf(OtBu)₄ → C₁₆H₃₅HfO₄* + H*, by C–H scission", "outcome": "DFT converged a saddle, which in the learned potential leads from the whole precursor to the products. On the way in between the inhibitors, the potential found no hump that lay above both its own top of the reaction and a level 1.1 eV under the gas.", "values": [{"quantity": "energy of the saddle, from the layer and the gas apart", "eV": {"r²SCAN+rVV10": 1.98, "optB88-vdW": 1.81, "rev-vdW-DF2": 2.21}, "agreement": "The slab's 3 methods with dispersion agree on the sign, and span 0.40 eV, or 20% of r²SCAN+rVV10's value."}, {"quantity": "barrier, from the bound precursor to the saddle", "eV": {"r²SCAN+rVV10": 2.84, "optB88-vdW": 2.94, "rev-vdW-DF2": 2.93}, "agreement": "The slab's 3 methods with dispersion span 0.10 eV, or 4% of r²SCAN+rVV10's value."}, {"quantity": "that top less the same reaction's on the clean face, each from its own reactants apart, in its own cell and at its own best site, which needn't be the same one", "eV": {"r²SCAN+rVV10": 4.89, "optB88-vdW": 4.16, "rev-vdW-DF2": 4.44}, "agreement": "The slab's 3 methods with dispersion agree on the sign, and span 0.73 eV, or 15% of r²SCAN+rVV10's value."}, {"quantity": "reaction energy with all the products on the surface, from the layer and the gas apart", "eV": {"r²SCAN+rVV10": 1.4, "optB88-vdW": 1.25, "rev-vdW-DF2": 1.7}, "agreement": "The slab's 3 methods with dispersion agree on the sign, and span 0.45 eV, or 32% of r²SCAN+rVV10's value."}], "states": [{"state": "the reaction's top", "energy_eV": 1.98, "lengths_Å": {"C161–H166": 1.64, "H166–W76": 2.2, "C161–W77": 2.44}, "height_of_its_Hf_above_the_undisturbed_layer's_highest_heavy_atom_Å": 2.2, "bonded_neighbours_Å": {"W76": "C133 2.22, 10 W at 2.68 to 3.22", "W77": "H166 1.85, C161 2.44, 10 W at 2.69 to 3.22", "C161": "H167 1.08, H168 1.09, C162 1.53, W77 2.44", "H166": "W77 1.85"}, "bader_charges_e": {"W76": 0.39, "W77": 0.26, "C161": -0.27, "H166": -0.19}, "work_function_eV": 3.15, "dipole_e_Å": 1.55}, {"state": "the products on the surface", "energy_eV": 1.4, "lengths_Å": {"C161–H166": 2.46, "H166–W76": 1.88, "C161–W77": 2.23}, "height_of_its_Hf_above_the_undisturbed_layer's_highest_heavy_atom_Å": 2.1, "bonded_neighbours_Å": {"W76": "H166 1.88, C133 2.22, 10 W at 2.66 to 3.22", "W77": "H166 2.01, C161 2.23, 10 W at 2.72 to 3.31", "C161": "H168 1.09, H167 1.10, C162 1.54, W77 2.23", "H166": "W76 1.88, W81 1.99, W77 2.01"}, "bader_charges_e": {"W76": 0.46, "W77": 0.43, "C161": -0.38, "H166": -0.46}, "work_function_eV": 3.19, "dipole_e_Å": 1.52}], "positions_Å": {"the reaction's top": "W76 10.21 1.66 12.68; W77 10.08 4.35 12.80; Hf160 11.48 2.73 18.97; C161 9.88 4.24 15.23; C162 10.58 4.51 16.56; C163 9.55 5.03 17.57; C164 11.70 5.53 16.39; O165 11.08 3.31 17.15; H166 10.61 3.22 14.17; H167 9.08 3.53 15.40; H168 9.42 5.18 14.93; H169 10.06 5.24 18.52; H170 8.78 4.27 17.75; H171 9.06 5.95 17.25; H172 12.07 5.86 17.36; H173 11.35 6.39 15.83; H174 12.51 5.11 15.82; C175 7.46 2.68 20.07; C176 8.68 1.92 20.56; C177 8.54 0.43 20.27; C178 8.90 2.16 22.05; O179 9.82 2.40 19.87; H180 7.30 2.50 19.01; H181 6.56 2.37 20.61; H182 7.59 3.75 20.22; H183 7.67 0.01 20.78; H184 8.43 0.26 19.20; H185 9.44 -0.11 20.61; H186 9.79 1.64 22.40; H187 9.04 3.23 22.24; H188 8.04 1.82 22.64; C189 12.98 0.78 21.30; C190 13.31 0.33 19.88; C191 14.78 0.58 19.55; C192 12.96 -1.15 19.71; O193 12.51 1.08 18.96; H194 13.58 0.23 22.03; H195 13.20 1.85 21.42; H196 11.93 0.61 21.52; H197 15.02 1.64 19.66; H198 15.00 0.28 18.53; H199 15.42 0.00 20.22; H200 13.51 -1.75 20.44; H201 11.89 -1.30 19.86; H202 13.22 -1.49 18.71; C203 13.06 6.43 19.93; C204 13.14 5.08 20.64; C205 12.50 5.17 22.03; C206 14.59 4.62 20.74; O207 12.42 4.12 19.89; H208 13.56 7.20 20.51; H209 13.55 6.37 18.95; H210 12.02 6.72 19.78; H211 13.03 5.89 22.66; H212 12.53 4.19 22.51; H213 11.46 5.48 21.94; H214 15.20 5.36 21.27; H215 15.01 4.49 19.74; H216 14.66 3.67 21.27"}}, {"sort": "scission of its Hf–OtBu bond", "equation": "Hf(OtBu)₄ → Hf(OtBu)₃* + OtBu*"}], "not_searched": ["No attack on the inhibitor was searched, since none of the usual sorts suits it and this precursor."], "rates": {"celsius": [150, 250, 350], "gas_pressure_Pa": 10, "log10_collisions_with_a_site_per_second": [4.1, 4.0, 4.0], "the_whole_molecule": {"vibrations": "estimated", "entropy_of_adsorption_J_per_mol_K_at_250_C_and_1_bar": -249, "desorption": {"log10_rate_constant_per_second": {"r²SCAN+rVV10": [11.9, "at once", "at once"], "rev-vdW-DF2": ["at once", "at once", "at once"], "optB88-vdW": [8.7, 11.0, 12.6]}}, "log10_share_of_sites_taken_if_it_did_not_react": {"r²SCAN+rVV10": [-7.9, -9.6, -10.8], "rev-vdW-DF2": [-9.5, -11.0, -11.9], "optB88-vdW": [-4.6, -7.0, -8.6], "spread": [4.9, 4.0, 3.3]}}, "reactions": [{"equation": "Hf(OtBu)₄ → C₁₆H₃₅HfO₄* + H*, by C–H scission", "note": "By r²SCAN+rVV10 at 150 °C its H could return within a second, so its rate holds only if that H is carried off.", "vibrations": "estimated", "over_its_transition_state_from_the_bound_molecule": {"log10_prefactor_per_second_at_250_C": 10.1, "arrhenius_activation_energy_eV_at_250_C": {"r²SCAN+rVV10": 2.63, "rev-vdW-DF2": 2.72, "optB88-vdW": 2.73}, "log10_rate_constant_per_second": {"r²SCAN+rVV10": [-21.2, -15.2, -11.1], "rev-vdW-DF2": [-22.3, -16.1, -11.9], "optB88-vdW": [-22.4, -16.2, -11.9], "spread": [1.2, 1.0, 0.8]}}, "log10_reverse_rate_constant_per_second": {"r²SCAN+rVV10": [6.3, 7.5, 8.4], "rev-vdW-DF2": [7.1, 8.1, 8.9], "optB88-vdW": [6.6, 7.8, 8.6], "spread": [0.8, 0.6, 0.5]}, "log10_chance_that_a_colliding_molecule_reacts_before_it_leaves": {"r²SCAN+rVV10": [-33.1, -28.8, -25.9], "rev-vdW-DF2": [-35.9, -31.1, -27.8], "optB88-vdW": [-31.1, -27.2, -24.5], "spread": [4.8, 3.9, 3.3]}, "log10_rate_per_site_per_second_if_it_were_the_only_reaction": {"r²SCAN+rVV10": [-29.0, -24.8, -21.9], "rev-vdW-DF2": [-31.8, -27.1, -23.8], "optB88-vdW": [-27.0, -23.2, -20.5], "spread": [4.8, 3.9, 3.3]}}, {"equation": "Hf(OtBu)₄ → Hf(OtBu)₃* + OtBu*"}]}}, "on_the_layer_with_one_molecule_missing": {"the_layer_alone": {"room_above_the_roomiest_site_Å": 3.5, "work_function_eV": 3.66, "dipole_e_Å": 1.14}, "binding": {"value": {"quantity": "adsorption energy of the whole precursor, which is negative where it binds", "eV": {"r²SCAN+rVV10": -1.07, "optB88-vdW": -1.37, "rev-vdW-DF2": -0.88}, "agreement": "The slab's 3 methods with dispersion agree on the sign, and span 0.49 eV, or 46% of r²SCAN+rVV10's value."}, "held_by": "no bond or hydrogen bond, going by distances", "shortest_distances_Å": {"its H to an inhibitor's H": 2.14}, "height_of_its_Hf_above_the_undisturbed_layer's_highest_heavy_atom_Å": 2.6, "bader_charge_of_the_bound_molecule_e": -0.02, "notes": ["optB88-vdW's values are less sure, since the program warned of the bound precursor (density in vacuum).", "rev-vdW-DF2's values are less sure, since the program warned of the bound precursor (density in vacuum)."]}, "reactions": [{"sort": "scission of one of its C–H bonds", "equation": "Hf(OtBu)₄ → C₁₆H₃₅HfO₄* + H*, by C–H scission", "outcome": "DFT converged a saddle. On the way in between the inhibitors, the potential found no hump that lay above both its own top of the reaction and a level 1.1 eV under the gas.", "doubts": ["Some of these results are doubtful; see the notes after them."], "values": [{"quantity": "energy of the saddle, from the layer and the gas apart", "eV": {"r²SCAN+rVV10": 0.01, "optB88-vdW": -0.02, "rev-vdW-DF2": 0.32}, "agreement": "The slab's 3 methods with dispersion lie on both sides of zero, and span 0.34 eV."}, {"quantity": "barrier, from the bound precursor to the saddle", "eV": {"r²SCAN+rVV10": 1.08, "optB88-vdW": 1.35, "rev-vdW-DF2": 1.2}, "agreement": "The slab's 3 methods with dispersion span 0.27 eV, or 25% of r²SCAN+rVV10's value."}, {"quantity": "that top less the same reaction's on the clean face, each from its own reactants apart, in its own cell and at its own best site, which needn't be the same one", "eV": {"r²SCAN+rVV10": 2.92, "optB88-vdW": 2.34, "rev-vdW-DF2": 2.55}, "agreement": "The slab's 3 methods with dispersion agree on the sign, and span 0.58 eV, or 20% of r²SCAN+rVV10's value."}, {"quantity": "reaction energy with all the products on the surface, from the layer and the gas apart", "eV": {"r²SCAN+rVV10": -1.3, "optB88-vdW": -1.26, "rev-vdW-DF2": -0.92}, "agreement": "The slab's 3 methods with dispersion agree on the sign, and span 0.38 eV, or 29% of r²SCAN+rVV10's value."}], "states": [{"state": "the reaction's top", "energy_eV": 0.01, "lengths_Å": {"C146–H151": 1.39, "H151–W78": 1.81, "C146–W78": 2.43}, "height_of_its_Hf_above_the_undisturbed_layer's_highest_heavy_atom_Å": 1.8, "bonded_neighbours_Å": {"W78": "H151 1.81, C146 2.43, 10 W at 2.68 to 3.18", "C146": "H152 1.10, H153 1.23, H151 1.39, C147 1.56, W78 2.43, W83 2.48", "H151": "C146 1.39, W78 1.81"}, "bader_charges_e": {"W78": 0.19, "C146": -0.3, "H151": -0.11}, "work_function_eV": 3.13, "dipole_e_Å": 1.57}, {"state": "the products on the surface", "energy_eV": -1.3, "lengths_Å": {"C146–H151": 3.0, "H151–W78": 2.01, "C146–W78": 2.28}, "height_of_its_Hf_above_the_undisturbed_layer's_highest_heavy_atom_Å": 1.8, "bonded_neighbours_Å": {"W78": "H151 2.01, C146 2.28, 10 W at 2.71 to 3.21", "C146": "H152 1.10, H153 1.15, C147 1.55, W78 2.28, W83 2.47", "H151": "W77 1.91, W78 2.01, W82 2.05"}, "bader_charges_e": {"W78": 0.4, "C146": -0.41, "H151": -0.49}, "work_function_eV": 3.18, "dipole_e_Å": 1.53}], "positions_Å": {"the reaction's top": "W78 -3.13 7.10 12.64; W83 -3.25 9.80 12.66; Hf145 -2.17 9.75 18.57; C146 -3.37 8.38 14.69; C147 -2.47 8.10 15.94; C148 -1.08 7.69 15.53; C149 -3.09 7.01 16.80; O150 -2.40 9.30 16.69; H151 -3.73 7.09 14.35; H152 -4.37 8.57 15.09; H153 -2.91 9.50 14.50; H154 -0.62 8.47 14.89; H155 -1.11 6.72 15.02; H156 -0.44 7.60 16.40; H157 -2.47 6.83 17.68; H158 -3.17 6.07 16.24; H159 -4.09 7.31 17.13; C160 0.06 7.57 21.03; C161 0.57 8.30 19.79; C162 1.16 7.32 18.78; C163 1.60 9.36 20.16; O164 -0.53 8.96 19.18; H165 -0.71 6.85 20.74; H166 0.86 7.04 21.53; H167 -0.38 8.28 21.73; H168 0.41 6.58 18.49; H169 1.49 7.85 17.89; H170 2.01 6.79 19.21; H171 1.91 9.90 19.27; H172 1.19 10.07 20.88; H173 2.49 8.89 20.61; C174 -0.32 13.21 19.06; C175 -1.68 12.75 19.58; C176 -1.56 12.25 21.02; C177 -2.72 13.86 19.49; O178 -2.11 11.67 18.76; H179 0.03 14.09 19.60; H180 0.41 12.41 19.18; H181 -0.39 13.45 18.00; H182 -2.53 11.89 21.37; H183 -1.22 13.04 21.69; H184 -0.85 11.42 21.07; H185 -2.85 14.17 18.45; H186 -3.68 13.49 19.86; H187 -2.42 14.72 20.08; C188 -5.63 7.75 19.60; C189 -4.85 8.87 20.29; C190 -4.52 8.49 21.73; C191 -5.63 10.18 20.24; O192 -3.63 9.05 19.59; H193 -6.57 7.56 20.10; H194 -5.84 8.03 18.56; H195 -5.04 6.83 19.60; H196 -3.93 7.57 21.74; H197 -5.43 8.33 22.31; H198 -3.93 9.28 22.20; H199 -5.83 10.46 19.20; H200 -5.06 10.98 20.71; H201 -6.59 10.08 20.75"}, "notes_on_the_results": {"doubts": ["Its saddle wasn't followed down to the reactants and the products.", "The search took the layer to a lower form. Relaxed alone in r²SCAN+rVV10, it lies 0.11 eV lower for the products on the surface, and that energy counts from it. No barrier to the layer's change was calculated."]}}, {"sort": "scission of its Hf–OtBu bond", "equation": "Hf(OtBu)₄ → Hf(OtBu)₃* + OtBu*", "outcome": "DFT converged a saddle, which in the learned potential leads from the whole precursor to the products. On the way in between the inhibitors, the potential found no hump that lay above both its own top of the reaction and a level 1.1 eV under the gas.", "values": [{"quantity": "energy of the saddle, from the layer and the gas apart", "eV": {"r²SCAN+rVV10": 1.57, "optB88-vdW": 1.52, "rev-vdW-DF2": 1.96}, "agreement": "The slab's 3 methods with dispersion agree on the sign, and span 0.44 eV, or 28% of r²SCAN+rVV10's value."}, {"quantity": "barrier, from the bound precursor to the saddle", "eV": {"r²SCAN+rVV10": 2.64, "optB88-vdW": 2.89, "rev-vdW-DF2": 2.84}, "agreement": "The slab's 3 methods with dispersion span 0.25 eV, or 9% of r²SCAN+rVV10's value."}, {"quantity": "that top less the same reaction's on the clean face, each from its own reactants apart, in its own cell and at its own best site, which needn't be the same one", "eV": {"r²SCAN+rVV10": 4.48, "optB88-vdW": 3.94, "rev-vdW-DF2": 4.2}, "agreement": "The slab's 3 methods with dispersion agree on the sign, and span 0.54 eV, or 12% of r²SCAN+rVV10's value."}, {"quantity": "reaction energy with all the products on the surface, from the layer and the gas apart", "eV": {"r²SCAN+rVV10": 0.62, "optB88-vdW": 0.53, "rev-vdW-DF2": 0.97}, "agreement": "The slab's 3 methods with dispersion agree on the sign, and span 0.44 eV, or 71% of r²SCAN+rVV10's value."}], "states": [{"state": "the reaction's top", "energy_eV": 1.57, "lengths_Å": {"Hf145–O150": 2.91, "O150–W83": 2.46}, "height_of_its_Hf_above_the_undisturbed_layer's_highest_heavy_atom_Å": 0.8, "bonded_neighbours_Å": {"W83": "O150 2.46, 10 W at 2.71 to 3.26", "Hf145": "O192 1.90, O164 1.91, O178 1.91, H108 2.32, C100 2.50", "O150": "C147 1.43, W83 2.46"}, "bader_charges_e": {"W83": 0.22, "Hf145": 2.59, "O150": -1.19}, "work_function_eV": 2.56, "dipole_e_Å": 2.04}, {"state": "the products on the surface", "energy_eV": 0.62, "lengths_Å": {"Hf145–O150": 4.94, "O150–W83": 2.24}, "height_of_its_Hf_above_the_undisturbed_layer's_highest_heavy_atom_Å": 1.3, "bonded_neighbours_Å": {"W83": "O150 2.24, 10 W at 2.66 to 3.18", "Hf145": "O178 1.88, O192 1.89, O164 1.90, H108 2.17, C100 2.61", "O150": "C147 1.46, W78 2.16, W83 2.24, W66 2.28"}, "bader_charges_e": {"W83": 0.13, "Hf145": 2.54, "O150": -1.21}, "work_function_eV": 2.04, "dipole_e_Å": 2.46}]}], "not_searched": ["No attack on the inhibitor was searched, since none of the usual sorts suits it and this precursor."], "rates": {"celsius": [150, 250, 350], "gas_pressure_Pa": 10, "log10_collisions_with_a_site_per_second": [4.1, 4.0, 4.0], "the_whole_molecule": {"vibrations": "estimated", "entropy_of_adsorption_J_per_mol_K_at_250_C_and_1_bar": -249, "desorption": {"log10_prefactor_per_second_at_250_C": 20.8, "arrhenius_activation_energy_eV_at_250_C": {"r²SCAN+rVV10": 0.96, "optB88-vdW": 1.26}, "log10_rate_constant_per_second": {"r²SCAN+rVV10": [9.4, 11.6, 13.1], "rev-vdW-DF2": [11.7, "at once", "at once"], "optB88-vdW": [5.8, 8.7, 10.7], "spread": [5.9, null, null]}}, "log10_share_of_sites_taken_if_it_did_not_react": {"r²SCAN+rVV10": [-5.3, -7.6, -9.1], "rev-vdW-DF2": [-7.6, -9.4, -10.6], "optB88-vdW": [-1.8, -4.7, -6.7], "spread": [5.8, 4.7, 3.9]}}, "reactions": [{"equation": "Hf(OtBu)₄ → C₁₆H₃₅HfO₄* + H*, by C–H scission", "note": "By r²SCAN+rVV10 at 250 °C its H could return within a second, so its rate holds only if that H is carried off.", "vibrations": "estimated", "over_its_transition_state_from_the_bound_molecule": {"log10_prefactor_per_second_at_250_C": 10.7, "arrhenius_activation_energy_eV_at_250_C": {"r²SCAN+rVV10": 0.8, "rev-vdW-DF2": 0.92, "optB88-vdW": 1.07}, "log10_rate_constant_per_second": {"r²SCAN+rVV10": [1.2, 3.0, 4.3], "rev-vdW-DF2": [-0.2, 1.9, 3.3], "optB88-vdW": [-2.0, 0.4, 2.1], "spread": [3.2, 2.6, 2.2]}}, "log10_reverse_rate_constant_per_second": {"r²SCAN+rVV10": [-2.1, 0.7, 2.6], "rev-vdW-DF2": [-1.2, 1.4, 3.2], "optB88-vdW": [-1.3, 1.3, 3.1], "spread": [0.9, 0.7, 0.6]}, "log10_chance_that_a_colliding_molecule_reacts_before_it_leaves": {"r²SCAN+rVV10": [-8.2, -8.6, -8.8], "rev-vdW-DF2": [-11.9, -11.6, -11.3], "optB88-vdW": [-7.8, -8.3, -8.6], "spread": [4.1, 3.3, 2.7]}, "log10_rate_per_site_per_second_if_it_were_the_only_reaction": {"r²SCAN+rVV10": [-4.1, -4.6, -4.8], "rev-vdW-DF2": [-7.8, -7.5, -7.3], "optB88-vdW": [-3.8, -4.3, -4.6], "spread": [4.0, 3.2, 2.7]}}, {"equation": "Hf(OtBu)₄ → Hf(OtBu)₃* + OtBu*", "note": "By r²SCAN+rVV10 at 250 °C its product mostly falls back, so its rate rests on the assumed further step, and would be higher if that is quicker, as when its parts move apart on the metal or one of them desorbs.", "vibrations": "estimated", "over_its_transition_state_from_the_bound_molecule": {"log10_prefactor_per_second_at_250_C": 9.2, "log10_rate_constant_per_second": {"r²SCAN+rVV10": [-20.9, -15.2, -11.3], "rev-vdW-DF2": [-23.3, -17.1, -12.9], "optB88-vdW": [-23.9, -17.6, -13.3], "spread": [3.0, 2.4, 2.0]}}, "log10_rate_per_site_per_second_if_it_were_the_only_reaction": {"r²SCAN+rVV10": [-26.8, -25.2, -24.3], "rev-vdW-DF2": [-31.2, -28.6, -27.1], "optB88-vdW": [-25.9, -24.3, -23.5], "spread": [5.3, 4.3, 3.6]}}]}}, "run_times": ["annealing of the layer with the learned potential PET-MAD and D3(BJ), 2 runs (144 to 159 atoms): 554 to 580 s each on 16 vCPUs (AMD EPYC).", "search for the precursor's poses on the layer with the learned potential PET-MAD and D3(BJ), 2 runs (201 to 216 atoms): 1,601 to 1,622 s each on 16 vCPUs (AMD EPYC).", "search for the precursor's reaction in the layer with the learned potential PET-MAD and D3(BJ), 4 runs (201 to 216 atoms): 3,048 to 5,633 s each on 16 vCPUs (AMD EPYC).", "r²SCAN+rVV10 relaxation of a molecule in the DFT code, with the learned potential PET-MAD choosing the steps (57 atoms): 172 s on 16 vCPUs (AMD EPYC).", "r²SCAN+rVV10 single point of a molecule in the DFT code, with a search for lower electronic states (57 atoms): 72 s on 16 vCPUs (AMD EPYC).", "r²SCAN+rVV10 relaxation, with the learned potential PET-MAD choosing the steps, 17 runs (144 to 216 atoms): 57 to 1,043 s each on 16 vCPUs (AMD EPYC, Intel Xeon).", "anneals by molecular dynamics, and relaxations with a learned potential, and not DFT, 8 runs (201 to 216 atoms): 123 to 228 s each on one shared H100.", "r²SCAN+rVV10 single point, with a search for lower electronic states, 13 runs (144 to 216 atoms): 928 to 5,346 s each on 16 vCPUs (AMD EPYC, Intel Xeon).", "r²SCAN+rVV10 search for a saddle in the DFT code, with the learned potential PET-MAD choosing the steps, 6 runs (201 to 216 atoms): 475 to 1,314 s each on 16 vCPUs (AMD EPYC, Intel Xeon).", "r²SCAN+rVV10 held relaxation, with the learned potential PET-MAD choosing the steps (216 atoms): 1,213 s on 16 vCPUs (Intel Xeon).", "rev-vdW-DF2 single point, with a search for lower electronic states, 13 runs (144 to 216 atoms): 429 to 2,532 s each on 16 vCPUs (AMD EPYC, Intel Xeon).", "optB88-vdW single point, with a search for lower electronic states, 13 runs (144 to 216 atoms): 488 to 2,820 s each on 16 vCPUs (AMD EPYC, Intel Xeon).", "rev-vdW-DF2 single point of a molecule in the DFT code, with a search for lower electronic states (57 atoms): 38 s on 16 vCPUs (AMD EPYC).", "optB88-vdW single point of a molecule in the DFT code, with a search for lower electronic states (57 atoms): 37 s on 16 vCPUs (AMD EPYC)."]}